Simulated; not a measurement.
{"material": "amorphous Zr₅₀Mo₂₈Ni₁₂B₁₀", "family": "amorphous metals", "design": {"base": "Zr", "second": "B", "second_percent": 10, "third": "Ni", "third_percent": 12, "fourth": "Mo", "fourth_percent": 28}, "nominal_atomic_percent": {"B": 10.0, "Mo": 28.0, "Ni": 12.0, "Zr": 50.0}, "method": "One cell of this glass, which learned potentials quenched from the melt and DFT then relaxed. One cell's values scatter about the glass's. So fast a quench leaves more disorder than a real glass has, and the composition may really crystallise or unmix. VASP then calculated the cells in r²SCAN at one k-point, without spin. A cell counts as relaxed if no force is over 0.15 eV/Å. For the moduli, our DFT code relaxed the atoms of this cell further, to a tolerance of 0.01 eV/Å, in r²SCAN at one k-point, at VASP's volume and with spin treated as in VASP. Atoms moved by up to 0.17 Å, so the moduli are of a slightly different structure from the other values'. Our DFT code then relaxed the atoms again under each of six strains, at ±1%. A cell gives no moduli if an atom then moves by over 0.15 Å. One k-point is coarse for a metal, so a finer mesh could move the moduli either way. The moduli are Voigt's averages, an upper bound. Neighbours are counted within the mean of their solid-angle shells (but within 0.4 Å of the sum of their covalent radii for a pair of B or P with B, Si, P or Ge), and their means are over the atoms. The mean bond length averages each kind of bond's median. The formation energy is from the elements' crystals and molecules, whose runs had their own cutoff and k-meshes, with no correction.", "check_against_measurements": {"summary": "Against measurements on amorphous metals, this method's mean error, and its root-mean-square error in a change, were: density 3% high and 9% (31 cases); Young's modulus 9% low and 17% (58 cases, and 2 with no value). Over amorphous materials of all sorts, they were 1% high and 2% for 50 bond lengths, and 1% high and 13% for 53 coordination numbers. No formation energy or thermal conductivity was compared. Magnetisations were compared almost only for alloys rich in Fe, Co and Ni. The spins start parallel, so a dilute alloy can keep a moment here and really be no ferromagnet, as Co₄₅Y₅₅ did, with 0.12 T. Moduli for which DFT relaxed the atoms under strain, as here, weren't compared with measurements. In those that were, a learned potential proposed how the atoms shift, which relaxes them less fully, and so gives stiffer values. So this record's method is probably further below measured moduli, on average, than that comparison shows.", "properties": {"density": {"bar": "missed, with an error in a change of 9%, against a bar of 5.5% and 80% for predicting no change", "least_change_taken_as_resolved": "10%"}, "Young's modulus": {"bar": "unchecked", "least_change_taken_as_resolved": "22%"}}}, "atoms_in_the_cell": {"B": 10, "Mo": 28, "Ni": 12, "Zr": 50}, "density_g_per_cm3": 7.502, "youngs_modulus_gpa": 71.827, "mean_coordination": 12.2, "mean_bond_length_angstrom": 2.946, "formation_energy_ev_per_atom": -0.031, "bulk_modulus_gpa": 129.648, "shear_modulus_gpa": 25.513, "failures": [], "structure_from_the_learned_potential": {"cubic_cell_side_angstrom": 12.139, "positions_angstrom": {"B": [[6.984, 0.549, 11.706], [0.039, 8.291, 1.923], [3.81, 5.179, 1.714], [10.708, 4.604, 3.795], [5.788, 5.409, 9.306], [11.481, 8.505, 5.64], [9.073, 6.884, 8.354], [7.219, 6.289, 2.741], [9.284, 6.135, 6.706], [9.831, 1.377, 1.756]], "Mo": [[5.43, 2.461, 11.653], [9.08, 9.308, 8.801], [10.21, 2.638, 7.8], [3.16, 5.273, 8.709], [8.524, 11.812, 1.258], [10.892, 8.934, 3.485], [0.524, 8.221, 11.922], [4.1, 11.652, 3.229], [11.689, 6.149, 5.287], [5.132, 0.348, 7.53], [3.814, 2.88, 2.656], [1.651, 10.599, 11.898], [0.18, 0.898, 7.216], [3.98, 10.391, 1.112], [4.127, 8.932, 3.465], [7.08, 4.266, 10.98], [10.454, 11.793, 3.058], [6.809, 8.184, 3.919], [11.758, 6.136, 2.473], [11.285, 10.461, 10.525], [5.25, 5.445, 7.098], [9.072, 11.905, 10.865], [8.206, 2.237, 0.363], [9.715, 4.144, 5.799], [1.953, 5.472, 6.241], [4.755, 0.901, 5.082], [1.861, 6.637, 10.342], [10.806, 10.048, 0.886]], "Ni": [[8.637, 9.685, 2.82], [11.299, 0.972, 9.704], [7.497, 11.876, 6.654], [6.106, 2.697, 3.96], [2.985, 2.392, 10.388], [7.448, 6.202, 0.443], [0.552, 2.478, 11.458], [6.231, 10.271, 2.54], [9.369, 5.676, 10.797], [10.39, 7.799, 7.094], [8.91, 9.422, 11.282], [1.354, 9.239, 9.652]], "Zr": [[5.671, 7.656, 1.375], [1.51, 0.209, 9.831], [3.335, 10.313, 8.233], [11.87, 5.334, 11.773], [8.637, 2.723, 3.373], [10.9, 7.733, 9.915], [1.427, 7.923, 4.266], [4.658, 0.085, 10.554], [7.966, 4.658, 8.293], [2.689, 1.38, 7.264], [7.518, 12.017, 4.012], [6.654, 10.245, 12.088], [7.372, 7.328, 10.218], [2.453, 7.267, 1.362], [1.828, 4.735, 3.348], [7.229, 2.242, 6.371], [4.538, 6.109, 3.785], [2.65, 0.965, 0.751], [5.83, 0.936, 1.683], [3.974, 3.548, 5.535], [5.71, 10.241, 5.714], [1.815, 1.293, 3.944], [2.348, 3.962, 0.269], [11.606, 0.445, 0.303], [1.188, 7.589, 7.536], [11.709, 2.917, 2.145], [10.048, 3.029, 10.609], [11.881, 10.151, 7.816], [5.019, 3.105, 8.874], [9.181, 9.854, 5.634], [12.048, 10.982, 5.045], [6.705, 10.387, 8.869], [1.311, 10.451, 2.406], [9.269, 6.816, 4.199], [7.081, 5.02, 5.028], [9.643, 7.67, 0.977], [0.99, 3.321, 9.063], [4.519, 5.687, 11.329], [10.138, 1.091, 5.394], [6.118, 4.241, 1.694], [3.961, 7.76, 6.059], [0.27, 3.284, 5.747], [9.301, 4.775, 1.412], [9.552, 12.015, 8.122], [3.814, 8.919, 11.076], [4.61, 7.621, 8.799], [7.242, 7.601, 6.862], [2.741, 10.749, 5.429], [11.112, 5.282, 8.169], [7.428, 1.569, 9.483]]}}, "structure_relaxed_by_dft": {"cubic_cell_side_angstrom": 12.129, "positions_angstrom": {"B": [[7.034, 0.59, 11.742], [0.24, 8.318, 2.026], [3.754, 5.143, 1.717], [10.832, 4.631, 3.768], [5.742, 5.467, 9.25], [11.336, 8.464, 5.557], [9.029, 6.793, 8.388], [7.259, 6.352, 2.812], [9.164, 6.042, 6.754], [9.835, 1.25, 1.847]], "Mo": [[5.532, 2.519, 11.68], [9.008, 9.217, 8.787], [10.159, 2.584, 7.766], [3.183, 5.264, 8.731], [8.539, 11.704, 1.204], [10.91, 9.019, 3.424], [0.523, 8.167, 11.965], [4.121, 11.649, 3.216], [11.761, 6.077, 5.328], [5.055, 0.265, 7.643], [3.832, 2.898, 2.609], [1.726, 10.624, 11.778], [0.259, 0.7, 7.319], [3.997, 10.451, 1.023], [4.125, 8.965, 3.427], [7.038, 4.262, 10.984], [10.493, 11.664, 3.037], [6.765, 8.227, 3.952], [11.706, 6.199, 2.344], [11.393, 10.533, 10.409], [5.059, 5.387, 7.017], [9.078, 11.91, 10.869], [8.306, 2.22, 0.516], [9.701, 4.08, 5.813], [1.968, 5.452, 6.183], [4.812, 0.86, 5.152], [1.9, 6.638, 10.354], [10.92, 9.945, 0.799]], "Ni": [[8.58, 9.621, 2.853], [11.249, 1.082, 9.731], [7.533, 11.87, 6.621], [6.139, 2.627, 3.955], [3.081, 2.531, 10.426], [7.402, 6.141, 0.448], [0.493, 2.556, 11.465], [6.242, 10.282, 2.433], [9.327, 5.699, 10.592], [10.355, 7.692, 7.083], [8.999, 9.442, 11.234], [1.351, 9.103, 9.643]], "Zr": [[5.696, 7.696, 1.376], [1.525, 0.401, 9.862], [3.147, 10.36, 8.307], [11.722, 5.385, 11.732], [8.692, 2.674, 3.446], [10.894, 7.777, 9.919], [1.438, 7.938, 4.276], [4.622, 0.136, 10.6], [7.885, 4.592, 8.305], [2.733, 1.497, 7.261], [7.575, 11.969, 3.976], [6.645, 10.251, 11.913], [7.321, 7.318, 10.239], [2.505, 7.268, 1.384], [1.671, 4.731, 3.282], [7.252, 2.192, 6.39], [4.445, 6.179, 3.75], [2.612, 1.088, 0.769], [5.879, 0.92, 1.706], [3.912, 3.558, 5.306], [5.707, 10.285, 5.703], [1.877, 1.322, 3.889], [2.245, 4.114, 0.15], [11.611, 0.436, 0.308], [1.227, 7.516, 7.528], [11.614, 2.851, 2.137], [9.98, 3.087, 10.633], [11.796, 10.025, 7.742], [5.066, 3.129, 8.812], [9.135, 9.818, 5.664], [12.112, 10.92, 5.047], [6.623, 10.354, 8.739], [1.387, 10.493, 2.366], [9.329, 6.868, 4.306], [7.073, 5.001, 5.016], [9.427, 7.73, 1.01], [0.977, 3.359, 9.074], [4.543, 5.678, 11.35], [10.157, 0.983, 5.469], [6.127, 4.241, 1.799], [4.048, 7.869, 6.066], [0.224, 3.187, 5.681], [9.247, 4.86, 1.556], [9.564, 11.941, 8.164], [3.851, 8.847, 11.096], [4.631, 7.66, 8.812], [7.231, 7.557, 6.868], [2.728, 10.777, 5.469], [11.044, 5.231, 8.162], [7.417, 1.531, 9.503]]}}, "run_times": ["tight r²SCAN relaxation in our DFT code, 6 runs (100 atoms): 47 to 188 s each on 16 vCPUs (AMD EPYC, Intel Xeon).", "r²SCAN relaxations in our DFT code at a strain of each sign, 24 runs (100 atoms): 84 to 333 s each on 16 vCPUs (AMD EPYC, Intel Xeon)."]}